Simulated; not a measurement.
{"formula": "Ca2Ni7InP3", "space_group": "I-4m2", "property": "magnetic moments under pressure", "method": {"name": "r²SCAN, from cells of slightly less and more volume with the shape and atoms relaxed, at 0 K", "program": "dft", "known_error": "In our tests of r²SCAN on three strongly magnetic metals, the net moment's fall with pressure was within 12% of the measured one in two of them, but three times too small in YFe₂, and in 29 crystals whose d ln m/d ln V was 1 or more, another meta-GGA found no magnetic order in half, and typically differed by a factor of two in the rest."}, "caution": "The crystal's structure or ground state is in some doubt; see the notes after the results.", "values": {"log_moment_slope_with_log_volume": 3.57, "hydrostatic_bulk_modulus_GPa": 137}, "structure": {"cell": {"a": 3.884, "c": 24.498}, "sites": [["Ca", "4e", 0, 0, 0.3365], ["Ni", "2a", 0, 0, 0], ["Ni", "4e", 0, 0, 0.2095], ["Ni", "4f", 0, 0.5, 0.0707], ["Ni", "4f", 0, 0.5, 0.5714], ["In", "2b", 0, 0, 0.5], ["P", "2c", 0, 0.5, 0.25], ["P", "4e", 0, 0, 0.1181]], "relaxed_in": "r²SCAN", "starting_structure": "a guess, made by putting other elements into a structure that a learned potential had relaxed, and scaling its cell"}, "ground_state": {"method": "r²SCAN", "program": "dft", "energy_above_hull_meV_per_atom": 10, "magnetic_order": "antiferromagnetic", "kind_of_order_is_decided_in_this_method": false}, "notes_on_the_results": {"notes": ["With 2% less and more volume (steps of 0.02 in ln V), and the shape and atoms relaxed, in the same magnetic order, the pressure changes by +2.87 and −2.61 GPa, which is a bulk modulus of 137 GPa. Each 1% of volume changes a by 0.36% and c by 0.27%.", "The integral of the spin density's size, which is 0.06 μB per atom, changes by −7.13% when squeezed and by +7.15% when stretched, so d ln m/d ln V is 3.57.", "The remaining notes are on the crystal's structure and ground state.", "The magnetic order is undecided, since the lowest states are too close to rank with confidence. Only some starts reach its moments, and DFT often gives such a metal moments that the real one lacks, so this one's may not be real."]}, "run_times": {"this_property": ["r²SCAN relaxation in a fixed cell, 7 runs (26 atoms, 242 k-points, spin-polarised): from 65 s (2 steps) to 5.4 min (4 steps) on 16 vCPUs, summing to 22 min."]}}